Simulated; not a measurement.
{"material": "amorphous SiO₂/largely crystalline HfO₂ with an oxide layer of 75% Bi and 25% La", "family": "dipole layers between amorphous silica and largely crystalline hafnia", "design": {"dopant": "La", "codopant": "Bi", "share": 75}, "added_cations_1e14_per_cm2": {"Bi": 5.44, "La": 1.81}, "method": "Learned potentials made this structure. NEP89 quenched the two films, and PET-MAD relaxed them, and then, with every mass set to 25 u, melted the middle of the stack at 5000 K, held it at 3200 K for 4.5 ps, cooled it to 1400 K in 9 ps and then to 100 K, and relaxed it. r²SCAN at 500 eV (PAW, Γ point, dipole correction) then relaxed it for up to 12 steps, towards 0.12 eV/Å. Atoms tagged 0 stayed where the potentials put them, and those tagged 2 moved as one body. The undoped stacks' and crystalline oxides' values were calculated beforehand in the DFT code, with the same PAW files. A threshold shift is the vacuum step of a blank, which is the same stack with a layer of HfO₂, less this stack's.", "check_against_measurements": "This method missed its check: for six elements, differences between mean shifts were 0.32 V off, where 0.25 was allowed and predicting no change gives 0.44. That supports a large change's direction, and not its size. The other quantities are unchecked. No measured shift was compared for Bi.", "limits": "There is no silicon channel, gate metal or fixed charge, and the layer was put at the interface by hand. The potentials have no explicit long-range electrostatics. PET-MAD's energies favour large dipoles more than r²SCAN's do, so it probably exaggerates differences between layers. The slab's free faces can set its gap. The melt's height is fixed by an assumed volume for each oxide, which the added thickness mostly repeats.", "note": "This is one small glass. Its step scatters from glass to glass by 0.6 to 1.2 V, depending on the layer, so only the mean of many is a prediction. A state's shares are as the DFT code divides it among the atoms, and another division would give other shares.", "zero_of_the_shifts": "The blank only adds HfO₂ to HfO₂, which should shift nothing, yet its vacuum step lies 0.26 ± 0.05 V from that of the stack with no layer, for an unknown cause. So the zero of these shifts is unsure by about that much, and those from the blank were mostly more negative than the measured ones.", "threshold_shift_of_all_cells_V": {"mean": -0.705, "standard_error": 0.06, "cells": 126, "mean_from_the_stack_with_no_layer": -0.448}, "r2SCAN": {"vacuum_step_hafnia_less_silica_eV": -1.924, "slab_gap_eV": 3.63, "highest_filled_state_shares": {"O": 0.78, "Si": 0.01, "Hf": 0.03, "Bi": 0.18, "La": 0.01}, "lowest_empty_state_shares": {"O": 0.45, "Si": 0.01, "Hf": 0.08, "Bi": 0.45, "La": 0.01}, "threshold_shift_V": 0.51, "largest_force_left_eV_per_angstrom": 0.086, "dopants": {"Bi": {"effective_coordination_number": 3.97, "oxygen_bond_angstrom": 2.207, "share_of_its_oxygens_on_Si": 0.45, "share_of_its_oxygens_on_Hf": 0.45}, "La": {"effective_coordination_number": 5.05, "oxygen_bond_angstrom": 2.443, "share_of_its_oxygens_on_Si": 0.5, "share_of_its_oxygens_on_Hf": 0.38}}, "Si_O_Si_bridges": 42, "oxygens_on_one_Si": 12, "O_O_bonds": 0}, "structure_from_the_learned_potentials": {"cell_angstrom": [10.5, 10.5, 30.0], "elements": "O O O O O Si Si O Si Si Si O Si Si O O O Si O Si Si O O Si Si Si O O O O O Si O O O O O O O O Si O O O Si O O O O O O O O Si O O O Si Si O Si Si Si O Si O Si O O O O O Hf O O O Hf O Hf O O O O O O O Hf O O O Hf Hf O O O O Hf O O O O O O Hf Hf O Hf O Hf O O Hf O O Hf Hf O O Hf O Hf O Hf O Hf O Hf O O Hf O Hf O O Hf O O O O O O O Hf Hf Bi O La Bi O Bi O Bi La Bi Bi O O O O O O O O O", "tags": "10101100000011110010110100110001001100111010000101011100101101001011011021122222121211221221222121211111111222211122211221121112221212122121121111111111111111111111", "positions_angstrom": [[10.088, 10.033, 9.985], [6.463, 9.793, 5.453], [8.46, 5.923, 12.437], [7.145, 3.904, 5.833], [5.901, 5.145, 12.446], [9.383, 0.736, 9.222], [5.062, 9.721, 6.291], [4.737, 3.018, 6.377], [2.286, 0.317, 6.37], [1.471, 7.931, 7.639], [6.609, 5.971, 8.726], [3.157, 4.156, 8.107], [2.014, 5.621, 12.074], [9.452, 4.649, 12.146], [1.25, 8.132, 9.25], [6.034, 0.514, 14.742], [5.326, 6.929, 8.351], [5.747, 4.28, 6.568], [3.214, 4.746, 12.716], [3.699, 2.698, 7.566], [0.621, 8.907, 10.539], [4.741, 6.063, 14.56], [3.79, 0.089, 5.734], [4.647, 4.874, 13.451], [8.681, 3.822, 6.401], [6.807, 9.943, 8.72], [10.212, 7.999, 11.52], [2.019, 7.054, 12.815], [4.597, 8.189, 6.181], [6.177, 4.528, 8.119], [0.676, 4.201, 8.745], [4.026, 2.055, 10.357], [8.748, 3.639, 8.021], [8.982, 10.395, 5.513], [0.52, 4.994, 12.446], [6.873, 6.023, 10.284], [1.889, 9.407, 7.082], [8.011, 6.479, 8.005], [9.84, 2.115, 9.916], [7.734, 0.672, 9.27], [2.174, 4.244, 9.42], [4.516, 2.015, 8.785], [0.608, 9.567, 14.308], [9.978, 0.842, 7.73], [9.97, 1.032, 6.114], [5.452, 10.163, 7.83], [8.366, 7.775, 5.69], [2.642, 2.968, 10.329], [2.732, 6.909, 7.387], [1.783, 9.527, 11.482], [0.962, 0.732, 5.506], [4.376, 8.754, 11.675], [3.637, 0.591, 10.881], [3.263, 9.952, 11.975], [9.45, 2.54, 5.754], [2.49, 1.681, 7.244], [6.605, 7.725, 12.312], [7.912, 9.303, 6.032], [5.97, 9.009, 11.468], [6.449, 8.96, 9.938], [9.066, 6.73, 6.745], [6.967, 6.191, 11.868], [4.341, 6.862, 7.042], [4.889, 5.607, 6.137], [0.208, 10.45, 15.62], [9.337, 5.275, 6.064], [9.759, 3.6, 9.282], [6.485, 10.32, 12.197], [0.046, 7.358, 7.075], [2.204, 5.52, 10.442], [9.229, 4.421, 10.567], [7.828, 9.237, 7.665], [9.528, 9.388, 23.007], [1.0, 7.788, 19.241], [4.008, 5.911, 20.894], [0.141, 0.638, 22.728], [6.859, 7.638, 24.098], [5.708, 2.388, 24.538], [4.269, 2.386, 23.018], [2.9, 9.38, 24.48], [9.161, 9.348, 20.815], [0.456, 5.889, 24.543], [1.43, 0.917, 16.053], [5.709, 5.892, 24.538], [5.046, 2.338, 16.991], [9.199, 2.364, 20.851], [6.86, 4.139, 24.104], [2.899, 5.883, 24.491], [1.022, 0.049, 19.614], [0.141, 4.137, 22.731], [9.525, 2.389, 23.01], [2.6, 7.491, 20.437], [2.863, 0.637, 22.533], [5.388, 4.136, 22.722], [2.9, 2.379, 24.496], [8.885, 0.494, 18.765], [9.527, 5.889, 23.006], [4.27, 4.216, 18.933], [0.456, 2.386, 24.547], [6.74, 2.625, 20.103], [4.02, 2.361, 20.838], [9.962, 6.083, 17.118], [8.886, 7.617, 18.799], [5.063, 2.232, 18.986], [10.166, 9.326, 18.841], [9.371, 0.873, 15.302], [8.058, 6.689, 17.015], [5.39, 7.635, 22.712], [4.271, 5.884, 23.017], [2.866, 7.624, 22.532], [8.147, 2.392, 24.476], [7.707, 7.77, 20.455], [6.234, 0.519, 18.819], [6.7, 5.869, 20.584], [1.608, 7.634, 24.117], [1.606, 4.133, 24.123], [8.116, 4.138, 22.519], [1.342, 4.32, 18.736], [5.256, 6.03, 19.184], [8.116, 0.642, 22.518], [6.857, 0.639, 24.101], [9.277, 5.923, 20.844], [2.625, 0.734, 20.473], [8.147, 9.389, 24.468], [2.659, 4.185, 20.337], [1.521, 2.48, 20.566], [7.709, 0.62, 20.351], [2.864, 4.126, 22.539], [0.457, 9.386, 24.545], [4.273, 9.385, 23.009], [7.33, 8.13, 15.857], [1.608, 0.634, 24.119], [3.829, 7.478, 18.843], [0.144, 7.639, 22.723], [7.974, 4.209, 20.458], [5.708, 9.388, 24.531], [8.148, 5.892, 24.47], [9.174, 4.2, 18.901], [8.118, 7.636, 22.516], [4.687, 9.426, 16.817], [6.558, 9.419, 20.679], [5.386, 0.638, 22.716], [0.02, 5.87, 19.078], [4.993, 9.35, 18.821], [5.899, 4.16, 16.082], [6.718, 5.372, 17.899], [5.421, 8.38, 14.722], [7.506, 0.546, 16.32], [3.675, 9.369, 20.717], [0.013, 2.386, 19.015], [6.344, 7.793, 18.754], [9.334, 3.746, 15.324], [3.664, 0.832, 15.713], [0.112, 7.695, 13.538], [6.45, 1.834, 12.892], [3.496, 10.314, 13.532], [7.926, 5.304, 15.46], [5.184, 2.574, 11.344], [10.303, 9.464, 16.874], [3.676, 0.718, 18.764], [7.567, 2.723, 15.924], [1.495, 5.81, 20.705], [9.0, 3.505, 13.202], [4.97, 3.387, 14.119]]}, "structure_after_r2SCAN": {"cell_angstrom": [10.5, 10.5, 30.0], "elements": "O O O O O Si Si O Si Si Si O Si Si O O O Si O Si Si O O Si Si Si O O O O O Si O O O O O O O O Si O O O Si O O O O O O O O Si O O O Si Si O Si Si Si O Si O Si O O O O O Hf O O O Hf O Hf O O O O O O O Hf O O O Hf Hf O O O O Hf O O O O O O Hf Hf O Hf O Hf O O Hf O O Hf Hf O O Hf O Hf O Hf O Hf O Hf O O Hf O Hf O O Hf O O O O O O O Hf Hf Bi O La Bi O Bi O Bi La Bi Bi O O O O O O O O O", "tags": "10101100000011110010110100110001001100111010000101011100101101001011011021122222121211221221222121211111111222211122211221121112221212122121121111111111111111111111", "positions_angstrom": [[10.008, 10.011, 9.969], [6.463, 9.793, 5.453], [8.391, 5.893, 12.462], [7.145, 3.904, 5.833], [5.807, 5.115, 12.337], [9.361, 0.75, 9.212], [5.062, 9.721, 6.291], [4.737, 3.018, 6.377], [2.286, 0.317, 6.37], [1.471, 7.931, 7.639], [6.609, 5.971, 8.726], [3.157, 4.156, 8.107], [1.932, 5.627, 12.05], [9.392, 4.636, 12.123], [1.218, 8.119, 9.236], [5.806, 0.647, 14.647], [5.326, 6.929, 8.351], [5.747, 4.28, 6.568], [3.104, 4.715, 12.692], [3.699, 2.698, 7.566], [0.523, 8.865, 10.495], [4.649, 6.058, 14.45], [3.79, 0.089, 5.734], [4.564, 4.859, 13.353], [8.681, 3.822, 6.401], [6.807, 9.943, 8.72], [10.119, 7.922, 11.448], [1.946, 7.06, 12.795], [4.597, 8.189, 6.181], [6.177, 4.528, 8.119], [0.676, 4.201, 8.745], [3.953, 2.001, 10.327], [8.748, 3.639, 8.021], [8.982, 10.395, 5.513], [0.448, 4.999, 12.439], [6.899, 6.023, 10.272], [1.889, 9.407, 7.082], [8.011, 6.479, 8.005], [9.84, 2.119, 9.913], [7.71, 0.694, 9.258], [2.166, 4.236, 9.412], [4.516, 2.015, 8.785], [0.352, 9.671, 14.084], [9.978, 0.842, 7.73], [9.97, 1.032, 6.114], [5.452, 10.163, 7.83], [8.366, 7.775, 5.69], [2.592, 2.937, 10.304], [2.732, 6.909, 7.387], [1.674, 9.478, 11.447], [0.962, 0.732, 5.506], [4.294, 8.677, 11.559], [3.54, 0.51, 10.76], [3.176, 9.873, 11.852], [9.45, 2.54, 5.754], [2.49, 1.681, 7.244], [6.516, 7.687, 12.283], [7.912, 9.303, 6.032], [5.896, 8.958, 11.422], [6.458, 8.952, 9.928], [9.066, 6.73, 6.745], [6.914, 6.166, 11.854], [4.341, 6.862, 7.042], [4.889, 5.607, 6.137], [-0.067, 10.598, 15.353], [9.337, 5.275, 6.064], [9.758, 3.604, 9.276], [6.325, 10.246, 12.235], [0.046, 7.358, 7.075], [2.174, 5.517, 10.428], [9.203, 4.44, 10.539], [7.828, 9.237, 7.665], [9.102, 9.574, 22.742], [0.636, 7.977, 19.013], [3.627, 6.1, 20.628], [-0.285, 0.825, 22.462], [6.434, 7.824, 23.833], [5.282, 2.574, 24.272], [3.843, 2.573, 22.752], [2.474, 9.566, 24.215], [8.784, 9.525, 20.545], [0.03, 6.075, 24.278], [1.131, 1.094, 15.768], [5.283, 6.078, 24.272], [4.638, 2.487, 16.789], [8.813, 2.556, 20.578], [6.434, 4.325, 23.838], [2.473, 6.069, 24.226], [0.63, 0.231, 19.35], [-0.284, 4.323, 22.466], [9.1, 2.575, 22.745], [2.239, 7.668, 20.174], [2.437, 0.823, 22.267], [4.963, 4.323, 22.456], [2.474, 2.565, 24.231], [8.517, 0.657, 18.499], [9.101, 6.075, 22.741], [3.939, 4.386, 18.694], [0.031, 2.572, 24.282], [6.374, 2.812, 19.83], [3.617, 2.537, 20.582], [9.795, 6.307, 16.867], [8.508, 7.772, 18.525], [4.686, 2.384, 18.756], [9.798, 9.473, 18.592], [9.082, 1.008, 15.016], [7.865, 6.744, 16.715], [4.964, 7.821, 22.447], [3.845, 6.071, 22.752], [2.44, 7.811, 22.266], [7.721, 2.578, 24.21], [7.313, 7.958, 20.189], [5.876, 0.681, 18.545], [6.303, 6.057, 20.373], [1.182, 7.82, 23.851], [1.181, 4.32, 23.858], [7.69, 4.324, 22.253], [1.016, 4.483, 18.474], [4.903, 6.213, 18.931], [7.69, 0.829, 22.253], [6.431, 0.825, 23.836], [8.892, 6.105, 20.586], [2.227, 0.905, 20.214], [7.722, 9.575, 24.203], [2.302, 4.36, 20.064], [1.131, 2.661, 20.306], [7.327, 0.808, 20.086], [2.438, 4.312, 22.274], [0.032, 9.572, 24.279], [3.847, 9.571, 22.744], [7.106, 8.184, 15.603], [1.183, 0.821, 23.854], [3.444, 7.648, 18.574], [-0.282, 7.825, 22.457], [7.59, 4.425, 20.167], [5.283, 9.574, 24.265], [7.722, 6.078, 24.205], [8.85, 4.399, 18.634], [7.692, 7.822, 22.25], [4.363, 9.569, 16.573], [6.194, 9.629, 20.46], [4.961, 0.825, 22.45], [-0.296, 6.043, 18.841], [4.592, 9.527, 18.563], [5.737, 4.209, 15.965], [6.475, 5.577, 17.754], [5.126, 8.446, 14.514], [7.304, 0.513, 16.189], [3.277, 9.543, 20.48], [-0.361, 2.562, 18.761], [5.935, 7.996, 18.576], [9.167, 3.621, 15.253], [3.396, 1.006, 15.451], [0.009, 7.701, 13.477], [6.4, 1.796, 12.846], [3.392, 10.21, 13.418], [7.771, 5.241, 15.308], [5.06, 2.485, 11.374], [9.98, 9.658, 16.626], [3.306, 0.863, 18.527], [7.378, 2.717, 16.01], [1.13, 5.982, 20.449], [8.942, 3.449, 13.13], [4.899, 3.387, 14.023]]}, "run_times": ["melt and quench of 2 cells with the learned potential PET-MAD, 64 runs (164 atoms): 2,636 to 8,797 s each on 4 vCPUs (AMD EPYC, Intel Xeon).", "r²SCAN relaxation, 127 runs (164 atoms): 116 to 1,249 s each on 16 vCPUs (AMD EPYC, Intel Xeon).", "HSE06 single point, 4 runs (164 atoms): 659 to 1,110 s each on 16 vCPUs (Intel Xeon)."]}